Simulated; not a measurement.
{"formula": "BiCuO2", "space_group": "P6_3/mmc", "property": "effective masses", "method": {"name": "r²SCAN without spin–orbit coupling or phonons, as the bare bands' conductivity masses, averaged over each edge's carriers at 300 K", "program": "The DFT code and BoltzTraP2 26.3.1"}, "notes": ["A carrier's mass is the harmonic mean over directions.", "The distance to the next band is the least at one k-point, among the states within 0.1 eV of the edge.", "Spin–orbit coupling on its heavy atoms can change the masses markedly.", "The remaining notes are on the crystal's structure and ground state.", "r²SCAN binds monovalent Cu in oxides too weakly against divalent Cu and the metal, by about 0.1 eV for each Cu atom in our test against measurement. So it makes Cu₂O unstable against CuO and Cu, though the real one is stable.", "r²SCAN puts Cu's and Ag's filled d levels too high, so such a compound's gap is typically 0.8 to 1.5 eV too narrow, and can close.", "With spin–orbit coupling a gap in r²SCAN is usually too narrow, so it needn't be nearer the real one than the gap without."], "caution": "Some of these results are doubtful; see the notes after them.", "values": {"electron_mass_mₑ": 0.44, "electron_masses_by_direction_mₑ": {"in the ab plane": 0.42, "along c": 0.46}, "electron_density_of_states_mass_mₑ": 0.42, "effective_density_of_conduction_states_at_300_K_per_cm3": 6.9e+18, "conduction_bottom_at": "Γ", "distance_to_the_next_conduction_band_eV": 0.73, "hole_mass_mₑ": 1.6, "hole_masses_by_direction_mₑ": {"in the ab plane": 2.7, "along c": 0.89}, "hole_density_of_states_mass_mₑ": 2.8, "effective_density_of_valence_states_at_300_K_per_cm3": 1.2e+20, "valence_top_at": "K", "distance_to_the_next_valence_band_eV": 0.5}, "structure": {"cell": {"a": 3.721, "c": 11.479}, "sites": [["Bi", "2a", 0, 0, 0], ["Cu", "2c", "1/3", "2/3", 0.25], ["O", "4f", "1/3", "2/3", 0.0931]], "relaxed_in": "r²SCAN", "starting_structure": "a calculated one from the Alexandria database"}, "ground_state": {"method": "r²SCAN", "program": "dft", "energy_above_hull_meV_per_atom": 142, "magnetic_order": "none"}, "notes_on_the_results": {"notes": ["The gap of these bands, 0.61 eV, is well under HSE06's with spin–orbit coupling, 1.06, so their edges may be other states than the real ones, or have other shapes.", "The remaining notes are on the crystal's structure and ground state.", "Another structure of this formula, one from the Materials Project in space group P2_1/m, lies 92 meV per atom below the crystal."], "on_the_method": {"known_error": "These bands' gap is far from HSE06's, which our tests don't cover, and a light band's mass can then be off by a factor of two or more."}}, "run_times": {"this_property": ["r²SCAN single point with band energies, 2 runs (8 atoms, 243 k-points): 8 s (bands at 48 k-points) and 9 s (bands at 70 k-points) on 4 vCPUs (AMD EPYC).", "r²SCAN single point with band energies, 4 runs (8 atoms, 243 k-points): from 6 s (bands at 208 k-points) to 13 s (bands at 320 k-points) on 16 vCPUs, summing to 33 s.", "BoltzTraP2, band interpolation and Boltzmann transport (8 atoms, 4 bands, 496 irreducible k-points): 43 s on 4 vCPUs (AMD EPYC).", "Together these used 13 vCPU-minutes."]}}